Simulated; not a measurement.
{"formula": "Fe2Te", "space_group": "P-3m1", "property": "magnetic ground state among collinear orders", "method": {"name": "r²SCAN+rVV10", "program": "dft", "known_error": "On metals of V to Ni other than oxides and halides in our tests, it told rightly whether a magnet has a net moment or is an antiferromagnet in 82 of 96, made strong magnets' net moments 14% too large on average, and gave moments to 13 of 22 that have no magnetic order. Its competing phases and elements may have used any of our builds. Put on one zero, their energies agreed within 0.13 meV per atom in nine of ten, but about one magnetic run in fifty ended in another state."}, "notes": ["The moments are spins alone, and a site's is that within a sphere whose radius is about 0.4 of its atom's shortest bond.", "A label such as Fe1 counts that element's sites, in the structure's order.", "The values with spin–orbit coupling rest on a further run, with no atom moved and the spins started along c. All the others leave it out.", "Moments that are too large can reverse the polarisation's sign, as they do in iron.", "In our tests, without rVV10, r²SCAN made most magnetic metals' net moments too large, a few by over half. A weak moment can be several times too large, and even a large one may not be real.", "r²SCAN puts the magnetic metals Cr, Fe and Co too low in energy beside many of their compounds, so this crystal's energy above the hull may be too high."], "caution": "Some of these results are doubtful; see the notes after them.", "values": {"magnetic_order": "ferromagnetic", "kind_of_order_is_decided_in_this_method": false, "net_moment_μB_per_formula_unit": 5.77, "magnetisation_T": 1.18, "site_moments_μB": {"Fe1": 2.77, "Fe2": 2.95, "Te": 0.04}, "spin_polarisation_at_fermi_level_percent": -21, "with_spin_orbit": {"sizes_of_spin_moments_μB": {"Fe": {"from": 2.75, "to": 2.93}}, "net_spin_moment_μB_per_formula_unit": 5.71}, "without_it_on_the_same_k_points": {"sizes_of_spin_moments_μB": {"Fe": {"from": 2.75, "to": 2.93}}, "net_spin_moment_μB_per_formula_unit": 5.7}, "list_of_orders": [{"order": "parallel spins", "energy_meV_per_magnetic_atom": 0}, {"order": "spins opposed in none of the Fe1–Fe1 pairs at 2.30 Å, none of the Fe1–Fe2 pairs at 2.49 Å, none of the Fe2–Fe2 pairs at 2.64 Å and all of the Fe1–Fe1 pairs at 5.22 Å", "energy_meV_per_magnetic_atom": 0.1}, {"order": "spins opposed in none of the Fe1–Fe1 pairs at 2.30 Å, 1/3 of the Fe1–Fe2 pairs at 2.49 Å, 1/3 of the Fe2–Fe2 pairs at 2.64 Å and none of the Fe1–Fe1 pairs at 5.22 Å", "energy_meV_per_magnetic_atom": 73}, {"order": "spins opposed in all of the Fe1–Fe1 pairs at 2.30 Å, none of the Fe1–Fe2 pairs at 2.49 Å, all of the Fe2–Fe2 pairs at 2.64 Å and all of the Fe1–Fe1 pairs at 5.22 Å", "energy_meV_per_magnetic_atom": 221}]}, "structure": {"cell": {"a": 4.186, "c": 7.518}, "sites": [["Fe", "2c", 0, 0, 0.1526], ["Fe", "2d", "1/3", "2/3", 0.0716], ["Te", "2d", "1/3", "2/3", 0.7066]], "relaxed_in": "r²SCAN+rVV10", "starting_structure": "a calculated one from the Alexandria database"}, "ground_state": {"method": "r²SCAN+rVV10", "program": "dft", "energy_above_hull_meV_per_atom": 67}, "notes_on_the_results": {"notes": ["By their coarse meshes of k-points, the list's energies can be several meV off.", "The polarisation is averaged over about 0.1 eV, and is negative since it favours the minority spin.", "The magnetic order is undecided, since the lowest states are too close to rank with confidence. One of them has opposed spins and no net moment, and the values are for another.", "No state is clearly lower than this one, of those found from 20 collinear starts. The list's distances and energies, per Fe, are from rougher runs with fewer k-points, on the structure relaxed from parallel spins. With the two compared states relaxed and with the full k-points, the best other state lies 0.2 meV per Fe lower. That is so slight that parallel spins are shown by convention. The list leaves out further states, from +81 up."]}}